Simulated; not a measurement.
{"formula": "U2Co6Al19", "space_group": "C2/m", "property": "magnetic ground state among collinear orders", "method": {"name": "r²SCAN", "program": "dft", "known_error": "On compounds of Ce, Yb and the actinides in our tests, it told rightly whether a magnet has a net moment or is an antiferromagnet in 29 of 41, and gave moments to 30 of 43 that have no magnetic order. Its competing phases and elements may have used any of our builds. Put on one zero, their energies agreed within 0.13 meV per atom in nine of ten, but about one magnetic run in fifty ended in another state."}, "notes": ["The moments are spins alone, and a site's is that within a sphere whose radius is about 0.4 of its atom's shortest bond.", "A label such as U1 counts that element's sites, in the structure's order.", "The values with spin–orbit coupling rest on a further run, with no atom moved and the spins started along c. All the others leave it out. A small change in an actinide's spin doesn't show that the coupling matters little.", "A partly filled 5f shell has several states in r²SCAN, and a calculation can end in one that is up to 0.1 eV per atom above the lowest, with another gap and another ranking of the magnetic orders. In our tests, r²SCAN's volumes for metals with moments on uranium ran from 4% too small to 7% too large.", "The moments on uranium are the spins alone, without the orbital moment, which opposes the spin and is usually as large or larger. The real moments on uranium, and their order, may be quite different, and in many such metals they vanish.", "Plain r²SCAN's moments in the antiferromagnetic metals that we tested were about right where the measured ones are large, but 1 to 2 μB too high where those are about 2 μB or less. Plain r²SCAN also gives moments, small or large, to many metals that have no magnetic order.", "DFT can miss strong correlation in the 5f bands of uranium, so the real states at the Fermi level may be quite different."], "caution": "Some of these results are doubtful; see the notes after them.", "structure": {"cell": {"a": 17.451, "b": 11.938, "c": 8.115, "beta": 103.97}, "sites": [["U", "4i", 0.2203, 0, 0.2258], ["U", "4i", 0.2207, 0, 0.7461], ["Co", "4i", 0.0603, 0, 0.4051], ["Co", "4i", 0.0617, 0, 0.9059], ["Co", "8j", 0.1157, 0.3016, 0.6704], ["Co", "8j", 0.1206, 0.3002, 0.1883], ["Al", "4g", 0, 0.331, 0], ["Al", "4i", 0.4119, 0, 0.814], ["Al", "4i", 0.4191, 0, 0.3617], ["Al", "8j", 0.027, 0.3256, 0.3633], ["Al", "8j", 0.0522, 0.1175, 0.155], ["Al", "8j", 0.0543, 0.1168, 0.6479], ["Al", "8j", 0.1378, 0.1744, 0.9445], ["Al", "8j", 0.1482, 0.1659, 0.4483], ["Al", "8j", 0.1641, 0.3871, 0.9521], ["Al", "8j", 0.1825, 0.3835, 0.4657], ["Al", "8j", 0.2478, 0.2506, 0.7626]], "relaxed_in": "r²SCAN", "starting_structure": "a measured one from the Crystallography Open Database"}, "values": {"magnetic_order": "antiferromagnetic", "kind_of_order_is_decided_in_this_method": true, "net_moment_μB_per_formula_unit": 0.0, "site_moments_μB": {"U1": [2.38, -2.38], "U2": [2.37, -2.37], "Co3": [0.14, -0.14, 0.0], "Co4": [0.12, -0.12, 0.01, -0.01]}, "with_spin_orbit": {"sizes_of_spin_moments_μB": {"U": 2.2, "Co": {"from": 0.0, "to": 0.15}}}, "without_it_on_the_same_k_points": {"sizes_of_spin_moments_μB": {"U": 2.37, "Co": {"from": 0.0, "to": 0.15}}}, "list_of_orders": [{"order": "the ground state's order (spins opposed in none of the U1–U2 pairs at 3.89 Å, none at 4.22 Å, half at 6.05 Å and none of the U1–U1 pairs at 7.69 Å)", "energy_meV_per_magnetic_atom": -5.7}, {"order": "spins opposed in none of the U1–U2 pairs at 3.89 Å, none at 4.22 Å, none at 6.05 Å and all of the U1–U1 pairs at 7.69 Å", "energy_meV_per_magnetic_atom": -5.7}, {"order": "spins opposed in none of the U1–U2 pairs at 3.89 Å, none at 4.22 Å, half at 6.05 Å and all of the U1–U1 pairs at 7.69 Å", "energy_meV_per_magnetic_atom": -5.5}, {"order": "spins opposed in all of the U1–U2 pairs at 3.89 Å, none at 4.22 Å, half at 6.05 Å and all of the U1–U1 pairs at 7.69 Å", "energy_meV_per_magnetic_atom": -1.1}, {"order": "parallel spins", "energy_meV_per_magnetic_atom": 0}]}, "ground_state": {"method": "r²SCAN", "program": "dft", "energy_above_hull_meV_per_atom": 0}, "notes_on_the_results": {"notes": ["By their coarse meshes of k-points, the list's energies can be several meV off.", "Spins are parallel out to 4.22 Å, and opposed in half of the U1–U2 pairs at 6.05 Å and in half of the U2–U2 pairs at 7.19 Å. The spins form (110) layers 4.3 to 5.5 Å apart, two up and two down.", "This is the lowest state found from 28 collinear starts. The list's distances and energies, per U, are from rougher runs with fewer k-points, on the structure relaxed from parallel spins. With the two compared states relaxed and with the full k-points, this state lies 8.3 meV per U below parallel spins. The list leaves out further states, from −2.2 up."]}}